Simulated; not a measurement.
{"what": "The passage of one Pb atom through monolayer 1H-WS₂ with one S vacancy in the upper face.", "series": ["Metals through monolayer 1H-WS₂ with one S vacancy in the upper face (the metal changes)", "Pb through openings in monolayer 1H-WS₂ (the opening changes)", "Pb through sheets with one chalcogen vacancy in the upper face (the sheet changes)"], "method": "Plane-wave PAW DFT in our DFT code, with a smooth cutoff about 330 eV, Gaussian smearing of 0.01 eV, a dipole correction and a search for lower electronic states at each minimum and top. Structures, and every value that names no other method, are from r²SCAN+rVV10 on Γ alone, at its own lattice constant. The values of HSE06+rVV10, rev-vdW-DF2, RPBE are single points at those structures, and not their own minima or saddles. HSE06's rVV10 has our DFT code's own fitted damping. RPBE has no dispersion. Each value under energies includes the change that r²SCAN+rVV10 gave on a Γ-centred 3×3 k-mesh. The periodic cell is neutral, with one guest, and the sheet free-standing, with no substrate, metal film or field. Energies are static, with no zero-point or thermal terms, and with collinear spin and no spin–orbit coupling.", "search": "The learned potential PET-MAD-S 1.6 proposed the structures: it dropped the atom on up to ten spots of each face (or of one, where they're alike) and put it at 16 random places in the sheet, all within 2.4 Å of the defect's middle, and relaxed 13 ways through, of which 3 had their minima relaxed in DFT. The minima and tops given here were then relaxed in r²SCAN+rVV10, with every atom free and the cell fixed, the tops by a climbing elastic band. The atom was also dropped into the widest channel in r²SCAN+rVV10 itself. The path is the lowest over all those hops, which may be joined through copies by symmetry. Hops that looked far lower than the highest weren't climbed. No path was tried on which the atom stays behind in place of one of the sheet's, so a lower route may exist.", "lab_check": "The barriers are unchecked, as we found no measured one for a metal's passage through a known opening. Against related measurements, mostly on supported sheets or bulk crystals, r²SCAN+rVV10 missed two of our marks. Taking a top under the free atom's energy plus 0.3 eV as passable, it gave 4 of 5 reported outcomes (3 of them inferred with DFT's help), but not the only one that was blocked, Au at bilayer silica. For K on graphene it gave a binding 46% (0.46 eV) stronger, and a height just over 7% lower, than those on graphite, against marks of 25% and 7%. It met our marks on 6 bond lengths in graphene's holes (1.2% off on average; 4 are EXAFS fits of N-doped carbon powders) and on adatoms' sites and magnetism (5 of 6 right, but not Co's site).", "known_errors": "The search can miss a lower path or minimum. A second one, with other random starts and twice the effort, moved 5 of 58 random cases' barriers by over 0.1 eV: one down by 0.4 eV (53%), and four up by 8 to 14%. Another learned potential led DFT to a barrier over 0.1 eV lower in 2 of 27 (by 4 to 5%), and to such a deeper minimum in 1 of 28 (by 7% of its binding). Cells about twice as large moved 10 barriers by 0.05 eV on average (1.5% of their mean, but 45% of the smallest), and their binding energies by up to 7%, though the cases that depend most on the k-mesh weren't among them. In 4 cases VASP, on the same structures, differed by up to 0.02 eV in the barrier (at most 8%) and up to 0.13 eV in the binding energy (29% of that one).", "definitions": "A minimum counts if the guest has pulled none of the sheet's atoms from its place and lies within 3.2 Å of the defect's axis, or else only where no other was found. A landing is the lowest such one that an atom dropped from that side relaxed into, which can lie within the sheet, or at which the proposed paths stopped at over 2.1 Å from the middle on that side, if the way from there has the same top. A barrier is the path's top over that landing, so it leaves out the energy to get away again afterwards. The binding energy is the free atom's and the empty sheet's, less that of the deepest minimum that counts, which needn't lie on the path. A height is over the sheet's middle plane, as that lies about the atom. The solid metal is fcc Pb.", "empty_sheet": {"cell": "W27S53", "unstrained_lattice_constant_A": 3.17, "faces_are_alike": false, "widest_straight_channel_radius_to_the_nuclei_A": 1.76, "cell_moment_muB": {"r²SCAN+rVV10": 0.0, "HSE06+rVV10": 0.0, "rev-vdW-DF2": 0.0, "RPBE": 0.0}, "highest_filled_and_lowest_empty_level_from_the_upper_vacuum_eV": {"r²SCAN+rVV10": [-5.93, -4.42], "HSE06+rVV10": [-6.2, -4.24]}, "about": "This is the lowest form that was found from starts near the plain cut. One whose atoms have hopped to other sites could be lower.", "largest_move_as_the_opening_relaxed_A": 0.14}, "free_atom_moment_muB": {"r²SCAN+rVV10": 2.0, "HSE06+rVV10": 2.0, "rev-vdW-DF2": 2.0, "RPBE": 2.0}, "outcome": "In r²SCAN+rVV10 the cell's moment is 2 μB at the upper landing and 0 at the top, so the barrier assumes that the spin changes freely on the way.", "energies": {"barrier_from_above_eV": {"r²SCAN+rVV10": 8.79, "HSE06+rVV10": 8.66, "rev-vdW-DF2": 8.51, "RPBE": 8.64}, "barrier_from_below_eV": {"r²SCAN+rVV10": 6.93, "HSE06+rVV10": 6.6, "rev-vdW-DF2": 6.75, "RPBE": 7.1}, "binding_energy_eV": {"r²SCAN+rVV10": 2.96, "HSE06+rVV10": 3.28, "rev-vdW-DF2": 2.88, "RPBE": 1.98}, "top_over_the_free_atom_eV": {"r²SCAN+rVV10": 5.83, "HSE06+rVV10": 5.38, "rev-vdW-DF2": 5.63, "RPBE": 6.66}, "deepest_minimum_over_the_solid_metal_eV": {"r²SCAN+rVV10": 0.14}, "top_over_the_solid_metal_eV": {"r²SCAN+rVV10": 8.93}, "deepest_minimum_over_an_adatom_on_the_perfect_sheet_eV": {"r²SCAN+rVV10": -2.01, "HSE06+rVV10": -2.34, "rev-vdW-DF2": -1.88, "RPBE": -1.55}, "top_over_an_adatom_on_the_perfect_sheet_eV": {"r²SCAN+rVV10": 6.78, "HSE06+rVV10": 6.33, "rev-vdW-DF2": 6.63, "RPBE": 7.09}}, "agreement": {"barrier_from_above": "The 4 functionals span 0.28 eV (3% of r²SCAN+rVV10's value), and agree on the sign.", "binding_energy": "The 4 functionals span 1.30 eV (44% of r²SCAN+rVV10's value), and agree on the sign.", "top_over_the_free_atom": "The 4 functionals span 1.28 eV (22% of r²SCAN+rVV10's value), and agree on the sign."}, "rates": {"about": "log₁₀ of the passages a second of an atom at the upper landing, by Arrhenius's law with an assumed, and not calculated, attempt frequency of 10¹³ per second. It leaves out getting away on the far side, and the atom's leaving by easier ways.", "at_100_C": {"r²SCAN+rVV10": -105.7, "HSE06+rVV10": -104.0, "rev-vdW-DF2": -101.9, "RPBE": -103.7, "spread_in_decades": 3.8}, "at_400_C": {"r²SCAN+rVV10": -52.8, "HSE06+rVV10": -51.8, "rev-vdW-DF2": -50.7, "RPBE": -51.7, "spread_in_decades": 2.1}}, "landing_from_above": {"height_A": 2.45, "nearest_neighbours_A": {"W": [3.06, 3.06, 3.06]}, "guest_hirshfeld_moment_muB": 0.31, "guest_bader_charge_e": 0.55, "largest_move_of_a_sheet_atom_A": 0.1, "cell_moment_muB": {"r²SCAN+rVV10": 2.0, "HSE06+rVV10": 2.0, "rev-vdW-DF2": 2.0, "RPBE": 2.0}, "highest_filled_and_lowest_empty_level_from_the_upper_vacuum_eV": {"r²SCAN+rVV10": [-5.21, -4.61], "HSE06+rVV10": [-5.47, -4.46]}}, "landing_from_below": {"height_A": -3.82, "nearest_neighbours_A": {"S": [2.75, 2.75]}, "guest_hirshfeld_moment_muB": 0.73, "guest_bader_charge_e": 0.68, "largest_move_of_a_sheet_atom_A": 0.09, "cell_moment_muB": {"r²SCAN+rVV10": 0.0, "HSE06+rVV10": 0.0, "rev-vdW-DF2": 0.0, "RPBE": 0.0}, "highest_filled_and_lowest_empty_level_from_the_upper_vacuum_eV": {"r²SCAN+rVV10": [-4.91, -4.3], "HSE06+rVV10": [-5.2, -4.14]}}, "top_of_the_path": {"height_A": -1.65, "nearest_neighbours_A": {"S": [2.3], "W": [2.57, 3.02, 3.02]}, "guest_hirshfeld_moment_muB": 0.0, "guest_bader_charge_e": 0.54, "sheet_bonds_opened": ["S–W from 2.38 to 4.77 Å"], "sheet_bonds_made": ["S–W from 4.02 to 2.52 Å"], "largest_move_of_a_sheet_atom_A": 1.46, "cell_moment_muB": {"r²SCAN+rVV10": 0.0, "HSE06+rVV10": 0.0, "rev-vdW-DF2": 0.0, "RPBE": 0.0}, "highest_filled_and_lowest_empty_level_from_the_upper_vacuum_eV": {"r²SCAN+rVV10": [-5.25, -4.74], "HSE06+rVV10": [-5.49, -4.58]}, "energy_of_bending_the_sheet_alone_eV": 8.56}, "path": {"about": "From above to below, in r²SCAN+rVV10, without the finer mesh. Energies count from the landing from above, and the images' include the smearing's entropy.", "steps": [{"minimum_eV": 0.0, "height_A": 2.45, "nearest_neighbours_A": {"W": [3.06, 3.06, 3.06]}}, {"hop": "climbed", "top_eV": 8.77, "images_height_A": [2.45, 1.34, 0.88, 0.38, -0.46, -1.65, -2.79, -3.78, -3.85], "images_eV": [0.0, 4.63, 6.5, 7.12, 8.15, 8.77, 5.92, 2.05, 1.92], "images_cell_moment_muB": [2.0, 0.0, 2.0, 0.0, 0.0, 0.0, 0.0, 2.0, 2.0]}, {"minimum_eV": 1.87, "height_A": -3.82, "nearest_neighbours_A": {"S": [2.75, 2.75]}}], "crosses_this_far_from_the_axis_A": 0.8, "higher_paths_tops_eV": [9.25, 9.72]}, "structures": {"about": "Cartesian positions in Å, from r²SCAN+rVV10, of the guest and of 24 of the sheet's atoms about its way.", "cell": [[14.265, 8.236, 0.0], [-14.265, 8.236, 0.0], [0.0, 0.0, 17.0]], "empty": ["W 3.14 -1.81 -0.03", "W 1.51 0.87 -0.09", "S 3.07 0.00 1.52", "S 3.16 0.02 -1.60", "W 4.73 0.92 0.00", "W -1.51 0.87 -0.09", "S 0.00 0.00 -1.70", "W -3.16 3.64 0.00", "S -1.54 2.66 1.52", "S -1.60 2.73 -1.60", "W 0.00 3.63 -0.03", "S 1.54 2.66 1.52", "S 1.60 2.73 -1.60", "W 3.16 3.64 0.00", "S 4.74 2.74 1.58", "W -3.14 -1.81 -0.03", "S -1.54 -2.66 1.52", "S -1.56 -2.75 -1.60", "W 1.57 -4.56 0.00", "W 0.00 -1.75 -0.09", "S 1.54 -2.66 1.52", "S 1.56 -2.75 -1.60", "S -3.07 0.00 1.52", "S -3.16 0.02 -1.60"], "landing_from_above": ["Pb 0.00 0.00 2.41", "W 3.16 -1.82 -0.01", "W 1.57 0.91 -0.05", "S 3.13 0.00 1.55", "S 3.18 0.00 -1.59", "W 4.75 0.92 0.00", "W -1.57 0.91 -0.05", "S 0.00 0.00 -1.60", "W -3.17 3.66 0.00", "S -1.56 2.71 1.55", "S -1.59 2.75 -1.59", "W 0.00 3.65 -0.01", "S 1.56 2.71 1.55", "S 1.59 2.75 -1.59", "W 3.17 3.66 0.00", "S 4.75 2.74 1.57", "W -3.16 -1.82 -0.01", "S -1.57 -2.71 1.55", "S -1.59 -2.75 -1.59", "W 1.58 -4.57 0.00", "W 0.00 -1.81 -0.05", "S 1.57 -2.71 1.55", "S 1.59 -2.75 -1.59", "S -3.13 0.00 1.55", "S -3.18 0.00 -1.59"], "landing_from_below": ["Pb 0.91 1.37 -3.89", "W 3.16 -1.82 -0.03", "W 1.57 0.80 -0.08", "S 3.09 -0.03 1.55", "S 3.19 0.00 -1.61", "W 4.74 0.91 0.01", "W -1.59 0.91 -0.13", "S -0.03 0.02 -1.69", "W -3.17 3.65 0.00", "S -1.57 2.66 1.52", "S -1.62 2.78 -1.62", "W -0.04 3.63 -0.03", "S 1.54 2.63 1.49", "S 1.58 2.73 -1.59", "W 3.18 3.64 -0.01", "S 4.74 2.74 1.57", "W -3.14 -1.80 -0.04", "S -1.52 -2.64 1.51", "S -1.56 -2.74 -1.59", "W 1.58 -4.56 0.01", "W 0.05 -1.74 -0.08", "S 1.56 -2.66 1.53", "S 1.58 -2.76 -1.60", "S -3.09 0.01 1.51", "S -3.20 0.01 -1.63"], "top_of_the_path": ["Pb 0.91 0.52 -1.96", "W 3.20 -1.88 -0.15", "W 2.66 1.54 -0.39", "S 3.18 -0.01 1.38", "S 3.72 -0.19 -1.77", "W 5.06 0.73 0.06", "W -1.71 0.71 -0.46", "S -1.01 -0.58 -2.59", "W -3.14 3.59 -0.04", "S -1.46 2.44 1.28", "S -1.64 2.79 -1.75", "W -0.03 3.71 -0.15", "S 1.58 2.76 1.38", "S 1.70 3.31 -1.77", "W 3.16 4.02 0.06", "S 4.69 2.70 1.57", "W -3.28 -1.89 -0.14", "S -1.57 -2.61 1.36", "S -1.81 -3.03 -1.74", "W 1.54 -4.51 -0.04", "W -0.24 -1.84 -0.46", "S 1.38 -2.49 1.28", "S 1.59 -2.81 -1.75", "S -3.05 -0.06 1.36", "S -3.53 -0.06 -1.74"]}, "run_times": ["relaxation with r²SCAN+rVV10 in our DFT code (3 atoms): 5 s on 8 vCPUs (AMD EPYC).", "starting structures, relaxed by the learned potential PET-MAD-S 1.6 (80 atoms): 53 s on 4 vCPUs (AMD EPYC).", "r²SCAN+rVV10 relaxations in our DFT code, with searches for lower electronic states, 20 runs (80 to 81 atoms): 63 to 998 s each on 16 vCPUs (AMD EPYC, Intel Xeon).", "a search for resting places and paths, by the learned potential PET-MAD-S 1.6 (81 atoms): 1,486 s on 8 vCPUs (AMD EPYC).", "r²SCAN+rVV10 climbing elastic band in our DFT code, with a search for lower electronic states at its top, 3 runs (81 atoms): 1,174 to 1,830 s each on 16 vCPUs (AMD EPYC, Intel Xeon).", "single points in our DFT code, with searches for lower electronic states, by r²SCAN+rVV10, rev-vdW-DF2, RPBE, 5 runs (1 to 81 atoms): 110 to 2,331 s each on 16 vCPUs (AMD EPYC, Intel Xeon).", "HSE06+rVV10 single point in our DFT code, started from r²SCAN+rVV10's, with searches for lower electronic states, 3 runs (81 atoms): 27 to 37 s each on one H100.", "single points in our DFT code, with searches for lower electronic states, by r²SCAN+rVV10 (80 atoms): 126 s on 16 vCPUs (AMD EPYC).", "HSE06+rVV10 single point in our DFT code, started from r²SCAN+rVV10's, with searches for lower electronic states, 2 runs (1 to 80 atoms): 18 to 33 s each on one H200.", "r²SCAN+rVV10 relaxation of the solid metal in our DFT code (1 atoms): 10 s on 8 vCPUs (AMD EPYC)."]}